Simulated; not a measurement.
{"subject": "A step of wet etching: the Si–O bond of Si(OSiH₃)(OH)₂–OSiH₃, attacked in water by water, with 4 further water molecules", "context": "The cluster is a free molecule that stands for one site of SiO₂, with no lattice to hold it. The etchant is met in rinses and every aqueous bath. Clusters and etchants are crossed systematically, so this needn't be a workable etch, and one step's rate isn't a film's etch rate.", "cluster_smiles": "O[Si:1](O)(O[SiH3])[O:2][SiH3]", "etchant_smiles": "[OH2:3]", "numbered_atoms": "1 is the centre, 2 leaves it, and 3 or an atom like it attacks. Protons on N, O, S and halogens are free to move, so the names are of the starting forms.", "total_charge": 0, "method": {"search": "A learned potential (OrbMol-v2), with a correction for the solvent that we fitted to DFT, searched at random for the complexes, intermediates and saddles, with protons passing directly or by way of the other molecules. It kept only paths on which the named etchant breaks the named bond, though a water may bind the centre too, and which leave the cluster's other bonds whole. So an attack by another of the molecules, on another bond or on a capping group may be faster. Most of that search ran on a quicker network that we taught to copy the potential, which then refined the lowest. All structures are closed shells, so no path by way of radicals, or of the solid's own electrons and holes, was searched.", "structures_and_vibrations": "B3LYP-D4 in PySCF, in a C-PCM continuum of water with SMD's radii (but at least 2 Å for metals), then converged the lowest candidates, followed each saddle downhill to both its ends by relaxations in short steps, and gave the vibrations, by differences of its forces. Its basis is def2-SVP on H to F, and def2-TZVP on heavier atoms without the main groups' f functions, with diffuse functions on N, chalcogens and halogens. Every structure, vibration and energy here is from DFT or beyond. ", "energies": "Final energies are single points by PySCF, in the def2-TZVPD basis with density fitting, in SMD's continuum of water at 25 °C, with SMD18's radii for Br and I and at least 2 Å for each metal. Elements past Kr have def2's scalar-relativistic core potentials, and there is no other relativity, no spin–orbit coupling and no counterpoise correction. The second continuum is C-PCM, with 1.2 times the van der Waals radii (1.32 Å for H, and at least 2.4 Å for metals) and no surface tensions. The values in a vacuum are on the same structures. There most ions with two or more negative charges don't bind their last electrons, which only the basis holds in. CCSD(T) is a composite estimate of its basis limit in a vacuum, with ωB97M-V's solvation energy added: Hartree–Fock in quadruple zeta, MP2's correlation extrapolated from triple and quadruple zeta (both by PySCF), and Psi4's DLPNO-CCSD(T) less its local MP2 in triple zeta, with its normal cut-offs, but for a tight one on pairs and looser ones on triples. The bases are jun-cc-pV(n+d)Z for H, B to F and Al to Cl, cc-pwCVnZ for the d block, and aug-cc-pwCVnZ less its highest diffuse shell for the heavier p block, with core potentials from Cu on. The d block's outer cores and the heavier p block's d shells are correlated, and other cores are frozen. On 14 small reactions of ours, the local approximation was 0.014 eV (0.6% of their mean size) from canonical CCSD(T) on average, and at most 0.04 eV (3%), and bound every complex a little too weakly.", "charges_and_bond_orders": "Charges, Wiberg's bond orders (both in intrinsic atomic orbitals) and frontier levels are ωB97M-V's in SMD. Atoms are numbered by their lines in that point's own structure, and angles are in degrees.", "free_energies": "A free energy adds to each method's energy the zero-point and thermal terms of a rigid rotor and harmonic oscillator, with Grimme's free-rotor entropy for soft modes, at 1 mol/L. Each state is the lowest arrangement that was found for it, with no symmetry number or entropy of conformers, so values are for one bond. Changes of conformer and of hydrogen bonds, the moves of protons away from an intermediate's centre or within the reactants' and products' complexes, and a metal's uptake of water are all taken to be fast.", "barriers_and_rates": "The barrier is the largest rise in free energy along the path, from the separate reactants, their complex, or any intermediate that is reached before that rise's top. B3LYP-D4, with estimated thermal terms, judges which minima off the path are so reached. But where such a minimum seemed deep enough to raise the barrier, and its way in lay within about 30 kJ/mol of that top, ωB97M-V at 25 °C settles it for all methods. Every method's barrier is along the path that is lowest by ωB97M-V, which needn't be its own lowest. Rates are Eyring's, with no tunnelling or recrossing. The continuum is that of pure water at 25 °C at every temperature, which is a rough stand-in for a hot or concentrated bath, and its own entropy is counted in the energy. Bringing molecules together costs a gas's entropy here, so a barrier from the separate reactants probably grows too fast with temperature, by roughly 15 kJ/mol in 100 K, and these rates give no reliable activation energy."}, "known_errors": "These calculations missed their check against measurements, in every method. On 31 measured rates of molecules in water, ωB97M-V's barriers are 13 kJ/mol (17%) off on average, which is over a hundredfold in rate. It orders 49 of 53 clearly different pairs of molecules' rates rightly, but its differences are about as far off as the measured ones are large. Against 19 etch rates of Si, Ge and their compounds, each taken as one site's barrier, it's 27 kJ/mol (30%) off, and orders only 16 of 21 clear pairs rightly, so it doesn't predict selectivities. Its 22 activation energies are 30 kJ/mol (51%) too low on average. No molecule tested an oxidation, fluoride's attack on Si, or any bond of Si or Ge but Si–O, and nothing tested HfO₂, ZrO₂, a low-k film or any III–V compound but AlN. For Si–O bonds, ωB97M-V's barriers are 13 kJ/mol (19%) too high on average for four methylsiloxanes with H₃O⁺ and OH⁻, but 30 (30%) too low against six etch rates of silica. In our own tests, three new searches in place of the one, with an earlier and less thorough way of following them up, moved 102 barriers by 4 kJ/mol (6%) on average, 13 of them by over 10, and by at most 26. Converging and vibrating the structures again in a triple-zeta basis on every atom moved 21 smaller cases' barriers by 1.2 kJ/mol (1.4%) on average, and by at most 4. The forces leave out the grid's response. Adding it, on a finer grid, moved 34 structures' free energies by 0.3 kJ/mol on average (0.4% of a typical barrier), and by at most 3.", "separate_reactants": {"about": "The zero of every level is the cluster alone at 1 mol/L, and the etchant together with its waters at 11.1 mol/L, which is pure water's 55.3 shared among such clusters, each in the continuum.", "cluster": {"centre": "Si2", "centre's_charge": 1.96, "centre's_neighbours": [{"atoms": "Si2–O6", "group": "O(Si), which leaves", "length_ang": 1.619, "bond_order": 0.73, "charge": -1.02, "hydrogen_bonds_accepted": 0}, {"atoms": "Si2–O1", "group": "OH", "length_ang": 1.633, "bond_order": 0.76, "charge": -0.91, "hydrogen_bonds_accepted": 0, "angle_from_the_leaving_atom": 105}, {"atoms": "Si2–O3", "group": "OH", "length_ang": 1.636, "bond_order": 0.75, "charge": -0.91, "hydrogen_bonds_accepted": 0, "angle_from_the_leaving_atom": 112}, {"atoms": "Si2–O4", "group": "O(Si)", "length_ang": 1.619, "bond_order": 0.72, "charge": -1.02, "hydrogen_bonds_accepted": 0, "angle_from_the_leaving_atom": 111}], "highest_filled_eV": -11.099, "lowest_empty_eV": 0.637, "imaginary_modes_counted_as_real_per_cm": ["16i"]}, "etchant_with_its_waters": {"molecules": "5 H₂O", "highest_filled_eV": -11.423, "imaginary_modes_counted_as_real_per_cm": ["6i"]}}, "mechanism": "associative: the centre takes a new group, and the bond breaks afterwards", "lowest_path_found": [{"point": "the reactants' complex", "molecules": "Si₃H₈O₄ + 5 H₂O", "free_energy_at_25_C_kJ_per_mol": {"ωB97M-V": 13.2, "PBE0-D3(BJ)": 8.5, "r²SCAN-D4": 4.8, "LC-ωPBE-D3(BJ)": 15.6, "ωB97M-V in C-PCM": 15.5}, "energy_without_thermal_terms_by_ωB97M-V_kJ_per_mol": -48.9, "centre": "Si2", "centre's_charge": 1.94, "centre's_neighbours": [{"atoms": "Si2–O6", "group": "O(Si), which leaves", "length_ang": 1.623, "bond_order": 0.72, "charge": -1.02, "hydrogen_bonds_accepted": 0}, {"atoms": "Si2–O1", "group": "OH", "length_ang": 1.632, "bond_order": 0.76, "charge": -0.91, "hydrogen_bonds_accepted": 1, "angle_from_the_leaving_atom": 106}, {"atoms": "Si2–O3", "group": "OH", "length_ang": 1.635, "bond_order": 0.75, "charge": -0.91, "hydrogen_bonds_accepted": 1, "angle_from_the_leaving_atom": 112}, {"atoms": "Si2–O4", "group": "O(Si)", "length_ang": 1.619, "bond_order": 0.73, "charge": -1.01, "hydrogen_bonds_accepted": 0, "angle_from_the_leaving_atom": 108}], "imaginary_modes_counted_as_real_per_cm": ["4i"]}, {"point": "saddle 1", "what": "Between the two ends of its descents, Si2–O11 forms.", "unstable_mode_per_cm": "112i", "that_mode_mostly_changes": ["Si2–O11"], "free_energy_at_25_C_kJ_per_mol": {"ωB97M-V": 56.6, "PBE0-D3(BJ)": 63.9, "r²SCAN-D4": 55.4, "LC-ωPBE-D3(BJ)": 64.9, "ωB97M-V in C-PCM": 62.1}, "energy_without_thermal_terms_by_ωB97M-V_kJ_per_mol": -14.1, "centre": "Si2", "centre's_charge": 1.89, "centre's_neighbours": [{"atoms": "Si2–O6", "group": "O(Si), which leaves", "length_ang": 1.644, "bond_order": 0.69, "charge": -1.02, "hydrogen_bonds_accepted": 0}, {"atoms": "Si2–O1", "group": "OH", "length_ang": 1.633, "bond_order": 0.78, "charge": -0.91, "hydrogen_bonds_accepted": 0, "angle_from_the_leaving_atom": 118}, {"atoms": "Si2–O3", "group": "OH", "length_ang": 1.665, "bond_order": 0.7, "charge": -0.88, "hydrogen_bonds_accepted": 1, "angle_from_the_leaving_atom": 117}, {"atoms": "Si2–O4", "group": "O(Si)", "length_ang": 1.681, "bond_order": 0.63, "charge": -1.03, "hydrogen_bonds_accepted": 0, "angle_from_the_leaving_atom": 99}, {"atoms": "Si2–O11", "group": "OH₂", "length_ang": 2.284, "bond_order": 0.22, "charge": -0.74, "hydrogen_bonds_accepted": 0, "angle_from_the_leaving_atom": 79}]}, {"point": "intermediate 1", "what": "an adduct", "molecules": "Si₃H₁₀O₅ + 4 H₂O", "free_energy_at_25_C_kJ_per_mol": {"ωB97M-V": 55.1, "PBE0-D3(BJ)": 56.3, "r²SCAN-D4": 49.5, "LC-ωPBE-D3(BJ)": 57.8, "ωB97M-V in C-PCM": 57.5}, "energy_without_thermal_terms_by_ωB97M-V_kJ_per_mol": -16.7, "centre": "Si2", "centre's_charge": 1.88, "centre's_neighbours": [{"atoms": "Si2–O6", "group": "O(Si), which leaves", "length_ang": 1.726, "bond_order": 0.59, "charge": -1.04, "hydrogen_bonds_accepted": 0}, {"atoms": "Si2–O1", "group": "OH", "length_ang": 1.668, "bond_order": 0.71, "charge": -0.92, "hydrogen_bonds_accepted": 0, "angle_from_the_leaving_atom": 95}, {"atoms": "Si2–O3", "group": "OH", "length_ang": 1.681, "bond_order": 0.68, "charge": -0.87, "hydrogen_bonds_accepted": 1, "angle_from_the_leaving_atom": 94}, {"atoms": "Si2–O4", "group": "O(Si)", "length_ang": 1.659, "bond_order": 0.66, "charge": -1.02, "hydrogen_bonds_accepted": 0, "angle_from_the_leaving_atom": 95}, {"atoms": "Si2–O8", "group": "OH₂", "length_ang": 1.922, "bond_order": 0.38, "charge": -0.71, "hydrogen_bonds_accepted": 0, "angle_from_the_leaving_atom": 178}]}, {"point": "saddle 2", "what": "Between the two ends of its descents, H22 moves from O8 to O10 and H24 moves from O9 to O8.", "unstable_mode_per_cm": "438i", "that_mode_mostly_changes": ["O10–H22", "O8–H22"], "free_energy_at_25_C_kJ_per_mol": {"ωB97M-V": 81.1, "PBE0-D3(BJ)": 74.1, "r²SCAN-D4": 63.2, "LC-ωPBE-D3(BJ)": 78.7, "ωB97M-V in C-PCM": 89.2}, "energy_without_thermal_terms_by_ωB97M-V_kJ_per_mol": 9.9, "centre": "Si2", "centre's_charge": 1.86, "centre's_neighbours": [{"atoms": "Si2–O6", "group": "O(Si), which leaves", "length_ang": 1.758, "bond_order": 0.55, "charge": -1.03, "hydrogen_bonds_accepted": 0}, {"atoms": "Si2–O1", "group": "OH", "length_ang": 1.696, "bond_order": 0.66, "charge": -0.88, "hydrogen_bonds_accepted": 1, "angle_from_the_leaving_atom": 90}, {"atoms": "Si2–O3", "group": "OH", "length_ang": 1.697, "bond_order": 0.66, "charge": -0.87, "hydrogen_bonds_accepted": 1, "angle_from_the_leaving_atom": 89}, {"atoms": "Si2–O4", "group": "O(Si)", "length_ang": 1.679, "bond_order": 0.66, "charge": -1.02, "hydrogen_bonds_accepted": 0, "angle_from_the_leaving_atom": 92}, {"atoms": "Si2–O9", "group": "OH", "length_ang": 1.789, "bond_order": 0.52, "charge": -0.86, "hydrogen_bonds_accepted": 1, "angle_from_the_leaving_atom": 177}], "other_changing_bonds": [{"atoms": "O8–H22", "length_ang": 1.153, "bond_order": 0.48}, {"atoms": "O8–H24", "length_ang": 1.055, "bond_order": 0.6}, {"atoms": "O9–H24", "length_ang": 1.449, "bond_order": 0.23}, {"atoms": "O10–H22", "length_ang": 1.273, "bond_order": 0.36}]}, {"point": "intermediate 2", "what": "an adduct", "molecules": "Si₃H₉O₅⁻ + H₃O⁺ + 3 H₂O", "free_energy_at_25_C_kJ_per_mol": {"ωB97M-V": 80.7, "PBE0-D3(BJ)": 75.6, "r²SCAN-D4": 65.1, "LC-ωPBE-D3(BJ)": 79.9, "ωB97M-V in C-PCM": 92.1}, "energy_without_thermal_terms_by_ωB97M-V_kJ_per_mol": -1.4, "centre": "Si2", "centre's_charge": 1.85, "centre's_neighbours": [{"atoms": "Si2–O6", "group": "O(Si), which leaves", "length_ang": 1.803, "bond_order": 0.5, "charge": -1.01, "hydrogen_bonds_accepted": 1}, {"atoms": "Si2–O1", "group": "OH", "length_ang": 1.682, "bond_order": 0.69, "charge": -0.91, "hydrogen_bonds_accepted": 0, "angle_from_the_leaving_atom": 89}, {"atoms": "Si2–O3", "group": "OH", "length_ang": 1.699, "bond_order": 0.65, "charge": -0.87, "hydrogen_bonds_accepted": 1, "angle_from_the_leaving_atom": 89}, {"atoms": "Si2–O4", "group": "O(Si)", "length_ang": 1.736, "bond_order": 0.57, "charge": -1.04, "hydrogen_bonds_accepted": 0, "angle_from_the_leaving_atom": 177}, {"atoms": "Si2–O9", "group": "OH", "length_ang": 1.703, "bond_order": 0.65, "charge": -0.87, "hydrogen_bonds_accepted": 1, "angle_from_the_leaving_atom": 89}]}, {"point": "saddle 3", "what": "Between the two ends of its descents, H28 moves from O11 to O6.", "unstable_mode_per_cm": "567i", "that_mode_mostly_changes": ["O11–H28", "O6–H28"], "free_energy_at_25_C_kJ_per_mol": {"ωB97M-V": 75.1, "PBE0-D3(BJ)": 72.9, "r²SCAN-D4": 62.8, "LC-ωPBE-D3(BJ)": 74.5, "ωB97M-V in C-PCM": 80.2}, "energy_without_thermal_terms_by_ωB97M-V_kJ_per_mol": 5.3, "note": "By ωB97M-V, with the thermal terms, it lies under a neighbouring minimum, and so is no barrier from that side.", "centre": "Si2", "centre's_charge": 1.86, "centre's_neighbours": [{"atoms": "Si2–O6", "group": "OH(Si), which leaves", "length_ang": 1.892, "bond_order": 0.41, "charge": -0.9, "hydrogen_bonds_accepted": 0}, {"atoms": "Si2–O1", "group": "OH", "length_ang": 1.685, "bond_order": 0.67, "charge": -0.88, "hydrogen_bonds_accepted": 1, "angle_from_the_leaving_atom": 88}, {"atoms": "Si2–O3", "group": "OH", "length_ang": 1.683, "bond_order": 0.67, "charge": -0.88, "hydrogen_bonds_accepted": 1, "angle_from_the_leaving_atom": 86}, {"atoms": "Si2–O4", "group": "O(Si)", "length_ang": 1.722, "bond_order": 0.59, "charge": -1.04, "hydrogen_bonds_accepted": 0, "angle_from_the_leaving_atom": 179}, {"atoms": "Si2–O9", "group": "OH", "length_ang": 1.67, "bond_order": 0.7, "charge": -0.9, "hydrogen_bonds_accepted": 0, "angle_from_the_leaving_atom": 85}], "other_changing_bonds": [{"atoms": "O6–H28", "length_ang": 1.187, "bond_order": 0.43}, {"atoms": "O11–H28", "length_ang": 1.232, "bond_order": 0.4}]}, {"point": "intermediate 3", "what": "an adduct", "molecules": "Si₃H₁₀O₅ + 4 H₂O", "free_energy_at_25_C_kJ_per_mol": {"ωB97M-V": 70.1, "PBE0-D3(BJ)": 75.2, "r²SCAN-D4": 66.0, "LC-ωPBE-D3(BJ)": 75.4, "ωB97M-V in C-PCM": 72.7}, "energy_without_thermal_terms_by_ωB97M-V_kJ_per_mol": -1.9, "centre": "Si2", "centre's_charge": 1.87, "centre's_neighbours": [{"atoms": "Si2–O6", "group": "OH(Si), which leaves", "length_ang": 2.043, "bond_order": 0.3, "charge": -0.85, "hydrogen_bonds_accepted": 0}, {"atoms": "Si2–O1", "group": "OH", "length_ang": 1.665, "bond_order": 0.7, "charge": -0.9, "hydrogen_bonds_accepted": 0, "angle_from_the_leaving_atom": 81}, {"atoms": "Si2–O3", "group": "OH", "length_ang": 1.665, "bond_order": 0.71, "charge": -0.92, "hydrogen_bonds_accepted": 0, "angle_from_the_leaving_atom": 82}, {"atoms": "Si2–O4", "group": "O(Si)", "length_ang": 1.702, "bond_order": 0.62, "charge": -1.04, "hydrogen_bonds_accepted": 0, "angle_from_the_leaving_atom": 177}, {"atoms": "Si2–O9", "group": "OH", "length_ang": 1.659, "bond_order": 0.71, "charge": -0.89, "hydrogen_bonds_accepted": 1, "angle_from_the_leaving_atom": 87}]}, {"point": "saddle 4", "what": "Between the two ends of its descents, Si2–O6 breaks.", "unstable_mode_per_cm": "114i", "that_mode_mostly_changes": ["Si2–O6"], "free_energy_at_25_C_kJ_per_mol": {"ωB97M-V": 70.9, "PBE0-D3(BJ)": 74.2, "r²SCAN-D4": 67.4, "LC-ωPBE-D3(BJ)": 75.9, "ωB97M-V in C-PCM": 72.2}, "energy_without_thermal_terms_by_ωB97M-V_kJ_per_mol": 4.7, "centre": "Si2", "centre's_charge": 1.9, "centre's_neighbours": [{"atoms": "Si2–O6", "group": "OH(Si), which leaves", "length_ang": 2.22, "bond_order": 0.22, "charge": -0.87, "hydrogen_bonds_accepted": 0}, {"atoms": "Si2–O1", "group": "OH", "length_ang": 1.65, "bond_order": 0.72, "charge": -0.89, "hydrogen_bonds_accepted": 0, "angle_from_the_leaving_atom": 78}, {"atoms": "Si2–O3", "group": "OH", "length_ang": 1.661, "bond_order": 0.7, "charge": -0.88, "hydrogen_bonds_accepted": 1, "angle_from_the_leaving_atom": 81}, {"atoms": "Si2–O4", "group": "O(Si)", "length_ang": 1.67, "bond_order": 0.66, "charge": -1.03, "hydrogen_bonds_accepted": 0, "angle_from_the_leaving_atom": 180}, {"atoms": "Si2–O9", "group": "OH", "length_ang": 1.658, "bond_order": 0.7, "charge": -0.87, "hydrogen_bonds_accepted": 1, "angle_from_the_leaving_atom": 82}], "other_imaginary_modes_counted_as_real_per_cm": ["11i"]}, {"point": "the products' complex", "molecules": "Si₂H₆O₄ + SiH₄O + 4 H₂O", "free_energy_at_25_C_kJ_per_mol": {"ωB97M-V": 31.3, "PBE0-D3(BJ)": 25.6, "r²SCAN-D4": 23.1, "LC-ωPBE-D3(BJ)": 31.3, "ωB97M-V in C-PCM": 36.5}, "energy_without_thermal_terms_by_ωB97M-V_kJ_per_mol": -37.5, "centre": "Si2", "centre's_charge": 1.94, "centre's_neighbours": [{"atoms": "Si2–O6", "group": "OH(Si), which leaves", "length_ang": 3.578, "bond_order": 0, "charge": -0.9, "hydrogen_bonds_accepted": 1}, {"atoms": "Si2–O1", "group": "OH", "length_ang": 1.632, "bond_order": 0.74, "charge": -0.92, "hydrogen_bonds_accepted": 1}, {"atoms": "Si2–O3", "group": "OH", "length_ang": 1.628, "bond_order": 0.77, "charge": -0.94, "hydrogen_bonds_accepted": 0}, {"atoms": "Si2–O4", "group": "O(Si)", "length_ang": 1.626, "bond_order": 0.71, "charge": -1.02, "hydrogen_bonds_accepted": 0}, {"atoms": "Si2–O9", "group": "OH", "length_ang": 1.639, "bond_order": 0.75, "charge": -0.92, "hydrogen_bonds_accepted": 0}]}], "barrier": {"at_25_C_kJ_per_mol": {"ωB97M-V": 81.1, "PBE0-D3(BJ)": 75.6, "r²SCAN-D4": 67.4, "LC-ωPBE-D3(BJ)": 79.9, "ωB97M-V in C-PCM": 92.1}, "range_over_the_methods_kJ_per_mol": 24.7, "that_range_as_percent_of_ωB97M-V's_barrier": 30, "by_ωB97M-V_it_runs": "from the separate reactants to saddle 2", "its_parts_by_ωB97M-V_kJ_per_mol": {"energy_in_a_vacuum": 10.5, "the_continuum": -0.6, "zero_point_energy": 8.4, "thermal_enthalpy": -9.2, "minus_T_times_entropy": 71.9}, "the_same_rise_by_the_structures'_B3LYP-D4_kJ_per_mol": 87.9}, "rates": [{"celsius": 25, "barrier_by_ωB97M-V_kJ_per_mol": 81.1, "log10_of_the_rate_per_second_in_pure_water": {"ωB97M-V": -1.4, "PBE0-D3(BJ)": -0.4, "r²SCAN-D4": 1.0, "LC-ωPBE-D3(BJ)": -1.2, "ωB97M-V in C-PCM": -3.3}}, {"celsius": 80, "barrier_by_ωB97M-V_kJ_per_mol": 94.0, "log10_of_the_rate_per_second_in_pure_water": {"ωB97M-V": -1.0, "PBE0-D3(BJ)": -0.2, "r²SCAN-D4": 1.3, "LC-ωPBE-D3(BJ)": -0.9, "ωB97M-V in C-PCM": -2.7}}, {"celsius": 160, "barrier_by_ωB97M-V_kJ_per_mol": 112.9, "log10_of_the_rate_per_second_in_pure_water": {"ωB97M-V": -0.7, "PBE0-D3(BJ)": 0.0, "r²SCAN-D4": 1.3, "LC-ωPBE-D3(BJ)": -0.5, "ωB97M-V in C-PCM": -2.0}}], "net_reaction": {"about": "That bond's reaction with the neutral reagent, between separate molecules in the continuum with no explicit water, each at 1 mol/L but for water, which is pure. Against eight measured equilibria, ωB97M-V's net reactions are 28 kJ/mol (109%) too favourable for the four in which HF replaces a borate's OH, and 6 (47%) off on average for the rest.", "smiles": "O + O[Si](O)(O[SiH3])O[SiH3] >> O[SiH3] + O[Si](O)(O)O[SiH3]", "free_energy_at_25_C_kJ_per_mol": {"ωB97M-V": 6.2, "PBE0-D3(BJ)": 7.0, "r²SCAN-D4": 5.2, "LC-ωPBE-D3(BJ)": 8.9, "CCSD(T)": 8.4, "ωB97M-V in C-PCM": 6.6}, "energy_without_thermal_terms_by_ωB97M-V_kJ_per_mol": 19.2}, "other_saddles_or_held_points": {"about": "These are the structures' own B3LYP-D4 energies, with no thermal terms, above the reactants' complex. None is on the paths above.", "list": [{"between": ["the products' complex", "intermediate 2"], "is_a_saddle": true, "energy_kJ_per_mol": 76.2, "changing_bonds_ang": ["Si–O 1.89", "O–H 1.21", "O–H 1.21"]}, {"between": ["the reactants' complex", "intermediate 2"], "is_a_saddle": true, "energy_kJ_per_mol": 76.7, "changing_bonds_ang": ["O–H 1.17", "O–H 1.04", "O–H 1.50", "O–H 1.25"]}]}, "starts_in_the_search": 10396, "series": ["Si–OSiH₃, with OH or OSiH₃ on the centre, in which what changes is the number of OSiH₃ groups on the centre", "Si(OSiH₃)–OSiH₃, with OH or F on the centre, in which what changes is the number of F groups on the centre", "Si(OSiH₃)(OH)₂–OSiH₃ with each etchant"], "structures_ang": {"the separate cluster": ["O -2.441 0.734 0.450", "Si -0.810 0.674 0.385", "O -0.113 2.071 0.872", "O -0.294 0.429 -1.129", "Si 0.935 0.482 -2.228", "O -0.396 -0.566 1.340", "Si 0.429 -1.984 1.510", "H -2.897 1.464 0.005", "H -0.295 2.407 1.763", "H 0.892 1.777 -2.947", "H 2.237 0.339 -1.533", "H 0.745 -0.633 -3.183", "H 1.373 -1.848 2.644", "H 1.174 -2.278 0.263", "H -0.540 -3.069 1.789"], "the reactants' complex": ["O 0.524 1.384 -0.775", "Si -0.762 1.002 0.153", "O -0.883 -0.612 0.385", "O -0.668 1.692 1.615", "Si -0.727 1.608 3.257", "O -2.065 1.594 -0.610", "Si -3.115 1.527 -1.876", "O 0.515 0.034 -3.238", "O 2.352 -2.215 0.120", "O 2.908 0.452 -0.130", "O 0.738 -1.824 2.280", "O 0.106 -2.136 -1.538", "H 1.432 1.061 -0.494", "H -0.585 -1.215 -0.364", "H -1.523 0.431 3.679", "H -1.360 2.848 3.761", "H 0.650 1.497 3.793", "H -4.100 2.619 -1.709", "H -2.380 1.702 -3.152", "H -3.810 0.217 -1.884", "H 0.501 0.641 -2.465", "H -0.266 0.275 -3.759", "H 1.849 -2.219 0.975", "H 3.047 -2.884 0.210", "H 2.797 -0.526 -0.024", "H 3.228 0.767 0.729", "H 0.057 -1.409 1.703", "H 0.293 -2.576 2.698", "H 0.272 -1.463 -2.240", "H 0.975 -2.270 -1.097"], "saddle 1": ["O -0.645 -0.480 -0.696", "Si -0.167 0.967 -0.111", "O 1.160 1.684 -0.817", "O -1.369 1.929 -0.787", "Si -2.723 1.724 -1.685", "O -0.431 1.284 1.480", "Si -1.542 2.179 2.306", "O 0.351 -2.967 -0.088", "O 0.444 -2.129 2.545", "O 2.453 0.102 -2.745", "O 1.551 -0.176 0.866", "O 2.827 -1.910 -0.888", "H -0.217 -1.335 -0.461", "H 0.918 2.464 -1.340", "H -3.373 3.048 -1.835", "H -3.674 0.794 -1.026", "H -2.398 1.192 -3.034", "H -1.294 1.954 3.749", "H -2.923 1.751 1.974", "H -1.391 3.623 2.001", "H 1.997 0.688 -2.101", "H -0.248 -3.700 -0.295", "H 0.970 -2.546 3.246", "H 0.349 -2.878 0.892", "H -0.406 -1.909 2.959", "H 1.802 -0.054 -3.446", "H 1.197 -0.796 1.540", "H 2.090 -0.746 0.264", "H 2.680 -1.311 -1.656", "H 2.011 -2.445 -0.808"], "intermediate 1": ["O 1.068 1.200 -1.936", "Si -0.122 0.984 -0.787", "O -1.129 -0.361 -0.854", "O -0.100 1.851 0.627", "Si 0.881 2.522 1.754", "O -1.266 2.014 -1.568", "Si -1.955 3.424 -1.110", "O 1.177 -0.180 0.020", "O 0.482 -4.226 -0.594", "O -1.307 -2.583 0.674", "O 0.522 -1.387 2.290", "O 2.006 -2.157 -1.497", "H 0.778 1.780 -2.655", "H -1.985 -0.149 -1.256", "H 2.171 2.936 1.148", "H 1.149 1.563 2.854", "H 0.195 3.713 2.310", "H -2.781 3.916 -2.242", "H -2.841 3.260 0.072", "H -0.942 4.465 -0.788", "H 0.933 -0.596 0.899", "H 1.526 -0.923 -0.564", "H 0.929 -4.765 0.077", "H -0.208 -3.720 -0.099", "H -2.236 -2.814 0.828", "H -1.311 -1.777 0.095", "H 0.145 -0.780 2.945", "H -0.243 -1.885 1.917", "H 1.517 -2.959 -1.176", "H 2.946 -2.364 -1.382"], "saddle 2": ["O -1.187 -0.800 0.569", "Si -0.679 0.681 -0.085", "O 0.938 0.996 -0.491", "O -1.882 1.818 -0.363", "Si -2.577 2.926 0.635", "O -0.376 1.298 1.533", "Si 0.812 2.094 2.306", "O 0.750 -1.415 -2.942", "O -0.905 0.019 -1.731", "O 1.719 -2.777 -1.185", "O -0.632 -3.357 -0.098", "O 2.803 -0.855 0.336", "H -1.181 -0.772 1.538", "H 1.139 0.916 -1.435", "H -1.615 3.956 1.099", "H -3.221 2.294 1.813", "H -3.631 3.606 -0.161", "H 0.299 2.524 3.634", "H 2.006 1.234 2.538", "H 1.265 3.311 1.579", "H 0.298 -1.984 -3.586", "H 1.234 -2.081 -2.135", "H -1.823 -0.191 -1.950", "H 0.016 -0.833 -2.456", "H 2.160 -2.125 -0.568", "H 0.899 -3.091 -0.704", "H -0.882 -2.426 0.145", "H -0.653 -3.853 0.735", "H 2.748 -0.979 1.296", "H 2.159 -0.135 0.133"], "intermediate 2": ["O -2.116 2.001 -0.159", "Si -1.016 0.732 -0.071", "O -1.316 -0.536 1.020", "O -1.810 -0.188 -1.311", "Si -1.557 -0.631 -2.852", "O -0.146 1.611 1.241", "Si -0.391 3.066 1.946", "O 2.191 -1.108 -1.665", "O 0.406 0.801 -1.005", "O 2.003 -2.064 0.702", "O 1.834 0.031 2.178", "O -0.379 -2.994 0.638", "H -2.800 1.858 -0.828", "H -1.020 -0.327 1.918", "H -2.789 -1.289 -3.364", "H -0.438 -1.604 -2.987", "H -1.257 0.527 -3.738", "H 0.681 3.254 2.959", "H -0.304 4.192 0.978", "H -1.699 3.151 2.647", "H 1.476 -0.429 -1.547", "H 2.146 -1.728 -0.260", "H 1.074 1.366 -0.589", "H 1.852 -1.727 -2.330", "H -0.591 -3.324 -0.249", "H 1.067 -2.499 0.694", "H 2.662 0.535 2.177", "H 1.136 0.659 1.843", "H 1.943 -1.224 1.297", "H -0.841 -2.113 0.717"], "saddle 3": ["O -1.897 -0.729 0.165", "Si -1.006 0.451 -0.642", "O 0.514 0.031 -1.229", "O -1.789 0.130 -2.142", "Si -3.026 -0.804 -2.648", "O -0.118 0.799 0.991", "Si 0.088 2.265 1.759", "O 2.968 1.026 -0.642", "O -1.454 2.058 -0.574", "O 3.527 -0.743 1.333", "O 0.985 -1.136 1.936", "O -0.286 -3.042 0.495", "H -1.871 -0.666 1.131", "H 0.481 -0.261 -2.152", "H -2.741 -2.253 -2.471", "H -3.234 -0.548 -4.097", "H -4.294 -0.491 -1.936", "H -1.200 2.818 2.233", "H 0.946 1.969 2.933", "H 0.783 3.241 0.891", "H 2.892 1.958 -0.387", "H 4.004 -0.318 2.063", "H -1.989 2.347 -1.327", "H 2.044 0.733 -0.846", "H -0.952 -2.380 0.207", "H 3.411 -0.036 0.645", "H 1.966 -1.052 1.733", "H 0.431 -0.144 1.459", "H 0.638 -1.925 1.435", "H 0.180 -3.297 -0.317"], "intermediate 3": ["O -2.309 1.084 1.222", "Si -1.425 -0.114 0.475", "O -1.029 -1.488 1.327", "O -2.696 -0.798 -0.427", "Si -3.149 -0.849 -1.996", "O 0.040 0.704 1.642", "Si 0.041 2.237 2.320", "O 3.064 -0.721 -0.736", "O -0.487 0.288 -0.833", "O 0.937 -1.727 -2.077", "O 2.218 -0.653 1.836", "O 1.822 1.748 -0.742", "H -3.221 1.153 0.904", "H -1.546 -2.255 1.039", "H -4.484 -1.496 -2.068", "H -2.199 -1.641 -2.818", "H -3.254 0.513 -2.583", "H -0.871 2.296 3.482", "H 1.432 2.473 2.776", "H -0.333 3.247 1.310", "H 2.589 -0.758 0.922", "H 0.620 -2.585 -1.757", "H 0.310 0.862 -0.712", "H 3.931 -1.027 -1.041", "H 2.418 0.966 -0.799", "H 2.383 -1.202 -1.276", "H 0.327 -1.064 -1.675", "H 0.894 0.149 1.719", "H 2.039 -1.553 2.148", "H 1.936 2.211 -1.586"], "saddle 4": ["O -1.869 1.958 -0.261", "Si -1.063 0.559 -0.602", "O 0.401 0.710 -1.372", "O -1.963 -0.044 -1.873", "Si -3.119 -1.165 -2.181", "O 0.123 1.361 1.095", "Si 0.046 2.943 1.623", "O 3.086 1.027 -0.816", "O -1.254 -0.716 0.440", "O 2.309 0.109 1.660", "O 2.071 -2.619 1.595", "O 0.055 -3.075 -0.205", "H -2.615 2.152 -0.849", "H 0.374 0.393 -2.288", "H -2.568 -2.539 -2.079", "H -3.615 -0.944 -3.560", "H -4.253 -1.034 -1.230", "H -1.232 3.193 2.322", "H 1.168 3.123 2.578", "H 0.215 3.892 0.500", "H 3.317 1.968 -0.797", "H 2.232 -0.877 1.621", "H -0.946 -0.568 1.347", "H 2.125 1.003 -1.033", "H -0.500 -2.287 -0.004", "H 2.774 0.373 0.832", "H 2.880 -3.037 1.262", "H 0.958 0.830 1.342", "H 1.370 -2.852 0.935", "H -0.507 -3.838 -0.002"], "the products' complex": ["O -0.354 -1.235 -1.810", "Si 0.188 0.290 -2.015", "O 1.781 0.403 -1.699", "O -0.626 1.295 -1.030", "Si -1.957 2.165 -0.614", "O 2.142 0.734 0.950", "Si 1.499 2.103 1.629", "O -1.397 -0.905 2.073", "O -0.048 0.650 -3.596", "O 1.221 -3.075 -0.514", "O 1.248 -1.626 1.750", "O -2.515 -1.469 -0.336", "H -1.204 -1.365 -1.288", "H 2.020 0.514 -0.743", "H -2.500 1.650 0.662", "H -2.987 2.056 -1.676", "H -1.562 3.583 -0.446", "H 0.075 1.898 1.993", "H 2.251 2.483 2.852", "H 1.621 3.180 0.621", "H -1.387 0.059 2.179", "H 2.087 -3.133 -0.945", "H 0.331 1.472 -3.943", "H -0.446 -1.161 2.003", "H -2.154 -1.292 0.573", "H 0.701 -2.443 -1.066", "H 1.699 -2.090 2.471", "H 1.861 -0.156 1.312", "H 1.299 -2.225 0.954", "H -2.886 -2.364 -0.298"]}, "run_times": ["search by a learned potential (OrbMol-v2) plus a model of solvation (30 atoms): 795 s on 32 vCPUs (Intel Xeon).", "convergence of saddles, with the descents to their ends, by B3LYP-D4 in C-PCM water, in PySCF, 6 runs (30 atoms): 405 to 864 s each on 16 vCPUs (AMD EPYC, Intel Xeon).", "relaxation of the lowest candidates by B3LYP-D4 in C-PCM water, in PySCF, 5 runs (30 atoms): 409 to 755 s each on 16 vCPUs (AMD EPYC, Intel Xeon).", "vibrations by B3LYP-D4 in C-PCM water, in PySCF, 9 runs (30 atoms): 482 to 760 s each on 32 vCPUs (AMD EPYC, Intel Xeon).", "def2-TZVPD single points in PySCF, in four functionals in SMD water, and in ωB97M-V also in C-PCM and a vacuum, 11 runs (30 atoms): 515 to 773 s each on 8 vCPUs (AMD EPYC, Intel Xeon).", "search by a learned potential (OrbMol-v2) plus a model of solvation, 3 runs (12 to 15 atoms): 74 to 538 s each on 16 vCPUs (AMD EPYC).", "relaxation of the lowest candidates by B3LYP-D4 in C-PCM water, in PySCF, 5 runs (3 to 15 atoms): 17 to 315 s each on 4 vCPUs (AMD EPYC, Intel Xeon).", "vibrations by B3LYP-D4 in C-PCM water, in PySCF (15 atoms): 145 s on 16 vCPUs (AMD EPYC).", "vibrations by B3LYP-D4 in C-PCM water, in PySCF, 4 runs (3 to 15 atoms): 7 to 242 s each on 4 vCPUs (AMD EPYC).", "search by a learned potential (OrbMol-v2) plus a model of solvation, 2 runs (3 to 6 atoms): 10 to 18 s each on 4 vCPUs (AMD EPYC).", "def2-TZVPD single points in PySCF, in four functionals in SMD water, and in ωB97M-V also in C-PCM and a vacuum, 5 runs (3 to 15 atoms): 18 to 253 s each on 4 vCPUs (AMD EPYC)."]}